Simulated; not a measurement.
{"formula": "Pd3PtAu6", "space_group": "P2_1/m", "property": "Bader charges", "method": {"name": "r²SCAN, with Bader's analysis of the density", "program": "our DFT code", "known_error": "In our tests on over 100 crystals, our DFT code's and VASP's mean charges of an element differed by 0.01 e in the median, and by about 0.3 e at most, in perchlorates, where our DFT code's match a calculation with all the electrons."}, "notes": ["A Bader charge is not an oxidation state: in a salt it's usually smaller, and in an alloy it also counts how the atoms share the space.", "Our own script averages the atoms' charges, and gives any maximum of the density on a bond between two like atoms of a non-metal or metalloid to those atoms.", "Electrons between the atoms, as in an electride, count as an atom's unless the density has a maximum there.", "The values leave out spin–orbit coupling."], "values": {"mean_charges_e": {"Pd": 0.08, "Pt": -0.08, "Au": -0.03}, "mean_basin_volumes_Å3": {"Pd": 15.1, "Pt": 16.9, "Au": 17.0}}, "structure": {"cell": {"a": 5.705, "b": 4.046, "c": 14.251, "beta": 90.35}, "sites": [["Pd", "2e", 0.1267, 0.25, 0.2496], ["Pd", "2e", 0.1307, 0.25, 0.8518], ["Pd", "2e", 0.6284, 0.25, 0.4497], ["Pt", "2e", 0.6203, 0.25, 0.0484], ["Au", "2e", 0.1203, 0.25, 0.0511], ["Au", "2e", 0.1205, 0.25, 0.6527], ["Au", "2e", 0.1302, 0.25, 0.4503], ["Au", "2e", 0.6197, 0.25, 0.6487], ["Au", "2e", 0.6295, 0.25, 0.2474], ["Au", "2e", 0.6293, 0.25, 0.8503]], "relaxed_in": "r²SCAN", "starting_structure": "a calculated one from the Alexandria database"}, "ground_state": {"method": "r²SCAN", "program": "our DFT code", "energy_above_hull_meV_per_atom": 29, "magnetic_order": "none"}, "run_times": {"this_property": ["Our DFT code, r²SCAN single point with Bader charges (20 atoms, 280 k-points): 85 s on 16 vCPUs (Intel Xeon)."]}}